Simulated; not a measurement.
{"series": "Capture at the (+3/+2) level of Ca_Ga in β-Ga₂O₃, alone and with a neighbouring defect", "what_changes": "the neighbour", "about": "These values are gathered from the members' own records, and the series may have further members that aren't given here. A pair of members is compared in the methods that have both. The methods disagree on it if two put it in opposite orders, each by more than any stated margin, and it's otherwise too close to tell if one is within that margin. Signs are counted likewise. A percentage is null where the mean size is within the margin. Agreement between methods doesn't show that they're right.", "quantities": [{"quantity": "the level above the valence band, in eV", "methods_and_checks": ["DFT, in supercells of 120 to 224 sites, with the screened hybrid HSE06, r²SCAN with 1/ε∞ of exact exchange (DD-r²SCAN), the middle-range hybrid HISS and plain r²SCAN. Each has its own band edges and its own curves, along the line between the two charges' minima. A small v is a vacancy. HSE06's levels passed their lab check, missing 55 measured ones, mostly in Si, Ge and GaN, by 0.13 eV on average (10% of the gap), while HISS's and r²SCAN's failed it. HSE06's differences within a host missed by 0.14 eV, nearly their own mean size, its only three in oxides were about 0.4 eV too shallow, and no gate oxide or silicon nitride was checked."], "members": [{"member": "Ca_Ga–v_Ga", "note": "It lies on site 1 of Ga's 2 kinds (4 O at a mean 1.84 Å in the crystal) and site 1 of Ga's 2 kinds (4 O at a mean 1.84 Å in the crystal). +2 is never the stable charge. Its own record has further notes. In Ca_Ga–v_Ga(+3), Ca has left its site. In Ca_Ga–v_Ga(+2), Ca has left its site. It's outside the gap in r²SCAN. The search for starts, in HSE06 or r²SCAN, met a state well under its own lowest Ca_Ga–v_Ga(+3), at this charge or another, in which the host had rearranged further or another defect had formed. That state wasn't taken as a start. The search for starts, in HSE06 or r²SCAN, met a state well under its own lowest Ca_Ga–v_Ga(+2), at this charge or another, in which the host had rearranged further or another defect had formed. That state wasn't taken as a start.", "HSE06": 0.54, "DD-r²SCAN": 0.93, "HISS": 1.05, "r²SCAN": -0.55}, {"member": "Ca_Ga–v_O", "note": "It lies on site 1 of Ga's 2 kinds (4 O at a mean 1.84 Å in the crystal) and site 1 of O's 3 kinds (3 Ga at a mean 1.91 Å in the crystal). Its own record has further notes. It's outside the gap in r²SCAN.", "HSE06": 0.31, "DD-r²SCAN": 1.1, "HISS": 0.92}, {"member": "Ca_Ga–N_O", "note": "It lies on site 1 of O's 3 kinds (3 Ga at a mean 1.91 Å in the crystal) and site 2 of Ga's 2 kinds (6 O at a mean 2.00 Å in the crystal). +2 is never the stable charge if another defect of the same atoms counts at +1. Its own record has further notes. In Ca_Ga–N_O(+3), N has left its site. In Ca_Ga–N_O(+2), N has left its site.", "HSE06": 1.25, "DD-r²SCAN": 2.0, "HISS": 1.95, "r²SCAN": 0.37}]}, {"quantity": "the mean of the two charges' relaxation energies, in eV", "methods_and_checks": ["DFT, in supercells of 120 to 224 sites, with the screened hybrid HSE06, r²SCAN with 1/ε∞ of exact exchange (DD-r²SCAN), the middle-range hybrid HISS and plain r²SCAN. Each has its own band edges and its own curves, along the line between the two charges' minima. A small v is a vacancy. These missed their lab check: 20 in HSE06, mostly in GaN, were too large by 0.17 eV on average (53% of their mean), as an offset and not a factor, though changes within a host were good to 28%."], "members": [{"member": "Ca_Ga–v_Ga", "note": "It lies on site 1 of Ga's 2 kinds (4 O at a mean 1.84 Å in the crystal) and site 1 of Ga's 2 kinds (4 O at a mean 1.84 Å in the crystal). +2 is never the stable charge. Its own record has further notes. In Ca_Ga–v_Ga(+3), Ca has left its site. In Ca_Ga–v_Ga(+2), Ca has left its site. HSE06's, DD-r²SCAN's and r²SCAN's rest on an extended curve.", "DD-r²SCAN": 3.43}, {"member": "Ca_Ga–v_O", "note": "It lies on site 1 of Ga's 2 kinds (4 O at a mean 1.84 Å in the crystal) and site 1 of O's 3 kinds (3 Ga at a mean 1.91 Å in the crystal). Its own record has further notes. HSE06's and r²SCAN's rest on an extended curve.", "HSE06": 1.23, "DD-r²SCAN": 1.43, "HISS": 1.51}, {"member": "Ca_Ga–N_O", "note": "It lies on site 1 of O's 3 kinds (3 Ga at a mean 1.91 Å in the crystal) and site 2 of Ga's 2 kinds (6 O at a mean 2.00 Å in the crystal). +2 is never the stable charge if another defect of the same atoms counts at +1. Its own record has further notes. In Ca_Ga–N_O(+3), N has left its site. In Ca_Ga–N_O(+2), N has left its site. r²SCAN's rests on an extended curve.", "HSE06": 1.67, "DD-r²SCAN": 1.77, "HISS": 1.79, "r²SCAN": 1.49}]}, {"quantity": "the classical barrier to capturing an electron, in eV, where the level is in the gap and the curves give one under 2.5", "methods_and_checks": ["DFT, in supercells of 120 to 224 sites, with the screened hybrid HSE06, r²SCAN with 1/ε∞ of exact exchange (DD-r²SCAN), the middle-range hybrid HISS and plain r²SCAN. Each has its own band edges and its own curves, along the line between the two charges' minima. A small v is a vacancy. These missed their lab check: half of 16 in HSE06 were 0.12 to 2.3 eV where the measured activation energy is under 0.09, so a high one doesn't show that the real capture is slow."], "members": [{"member": "Ca_Ga–v_Ga", "note": "It lies on site 1 of Ga's 2 kinds (4 O at a mean 1.84 Å in the crystal) and site 1 of Ga's 2 kinds (4 O at a mean 1.84 Å in the crystal). +2 is never the stable charge. Its own record has further notes. In Ca_Ga–v_Ga(+3), Ca has left its site. In Ca_Ga–v_Ga(+2), Ca has left its site. HSE06's rests on an extended curve.", "HSE06": 0.03}, {"member": "Ca_Ga–v_O", "note": "It lies on site 1 of Ga's 2 kinds (4 O at a mean 1.84 Å in the crystal) and site 1 of O's 3 kinds (3 Ga at a mean 1.91 Å in the crystal). Its own record has further notes. HSE06's, DD-r²SCAN's and HISS's rest on an extended curve."}, {"member": "Ca_Ga–N_O", "note": "It lies on site 1 of O's 3 kinds (3 Ga at a mean 1.91 Å in the crystal) and site 2 of Ga's 2 kinds (6 O at a mean 2.00 Å in the crystal). +2 is never the stable charge if another defect of the same atoms counts at +1. Its own record has further notes. In Ca_Ga–N_O(+3), N has left its site. In Ca_Ga–N_O(+2), N has left its site."}]}, {"quantity": "the classical barrier to capturing a hole, in eV, where the level is in the gap and the curves give one under 2.5", "methods_and_checks": ["DFT, in supercells of 120 to 224 sites, with the screened hybrid HSE06, r²SCAN with 1/ε∞ of exact exchange (DD-r²SCAN), the middle-range hybrid HISS and plain r²SCAN. Each has its own band edges and its own curves, along the line between the two charges' minima. A small v is a vacancy. These missed their lab check: half of 16 in HSE06 were 0.12 to 2.3 eV where the measured activation energy is under 0.09, so a high one doesn't show that the real capture is slow."], "members": [{"member": "Ca_Ga–v_Ga", "note": "It lies on site 1 of Ga's 2 kinds (4 O at a mean 1.84 Å in the crystal) and site 1 of Ga's 2 kinds (4 O at a mean 1.84 Å in the crystal). +2 is never the stable charge. Its own record has further notes. In Ca_Ga–v_Ga(+3), Ca has left its site. In Ca_Ga–v_Ga(+2), Ca has left its site."}, {"member": "Ca_Ga–v_O", "note": "It lies on site 1 of Ga's 2 kinds (4 O at a mean 1.84 Å in the crystal) and site 1 of O's 3 kinds (3 Ga at a mean 1.91 Å in the crystal). Its own record has further notes.", "DD-r²SCAN": 0.01, "HISS": 0.05}, {"member": "Ca_Ga–N_O", "note": "It lies on site 1 of O's 3 kinds (3 Ga at a mean 1.91 Å in the crystal) and site 2 of Ga's 2 kinds (6 O at a mean 2.00 Å in the crystal). +2 is never the stable charge if another defect of the same atoms counts at +1. Its own record has further notes. In Ca_Ga–N_O(+3), N has left its site. In Ca_Ga–N_O(+2), N has left its site. DD-r²SCAN's rests on an extended curve.", "HSE06": 0.03, "DD-r²SCAN": 0.01, "HISS": 0.01}]}]}